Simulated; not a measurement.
{"property": "adsorption energy", "adsorbate": "MeSO3H", "adsorbate_name": "methanesulfonic acid", "adsorbate_formula": "CH4O3S", "surface": "amorphous SiO₂ with 4.1 OH per nm²", "series": ["Adsorption of MeSO3H on hydroxylated amorphous oxides, changing the oxide", "Adsorption of MeSO3H on the metals, nitrides and oxides that meet in selective deposition, changing the surface", "Adsorption of MeSO3H on amorphous SiO₂, changing how the surface is ended"], "definition": "The energy of the slab with one adsorbate, less those of the relaxed clean slab and the free adsorbate, so that a negative one means binding. It has no zero-point, thermal or spin–orbit term.", "method": "Plane-wave PAW DFT, with a dipole correction and Gaussian smearing of 0.01 eV, extrapolated to none. r²SCAN+rVV10 relaxed the slabs at a cutoff of 570 eV with the Γ point. rev-vdW-DF2, RPBE-D3, HSE06-D3 and ωB97M-V are self-consistent single points on those structures, at 510 eV (570 for ωB97M-V). D3 is the dftd3 library's, with zero damping for RPBE and Becke–Johnson damping for HSE06. The free adsorbate is in a box, at Γ, relaxed from a conformer that the learned potential OrbMol chose. The DFT code's cutoffs are the middle of a smooth edge, and its single points have its search for lower electronic states. The slab's runs have no spin, and that with the adsorbate was tested for a magnetic state.", "slab": "The slab was cut from a glass that the learned potential PET-MAD-S 1.6 quenched from the melt, and that r²SCAN+rVV10 relaxed to zero stress. Its lower part is held, and the cut bonds there are capped with H or OH. That potential chose which silanols to condense, and annealed the top, and r²SCAN+rVV10 then chose among several forms. Its cell has 60 O, 29 Si and 12 H, and one adsorbate on one side, which is 0.69 per nm².", "search": "The learned potential PET-MAD with D3 and another learned potential proposed poses from 240 starts and 48 further moves. DFT took a few steps in 10 trials, and went on to relax 4. The search was for the whole molecule, and didn't look for its reactions, whose products may lie much lower. Starts were put in contact, so a barrier may lie between the gas and a structure here.", "known_errors": "Against 14 measured energies of small molecules on hydroxylated silica, r²SCAN+rVV10 failed our check. It missed them by 0.51 eV on average (95% of their mean), mostly binding too strongly, and changes between like cases by 0.30 eV (326%). The other methods' errors in the energies were 83% in rev-vdW-DF2, 78% in RPBE-D3, 101% in HSE06-D3 and 93% in ωB97M-V. All but one of those cases set a powder against the best site of a small patch of glass, which has deep hollows and strained Si. They leave out additions across a Si–O bond, by a rule made after the first results. On quartz, the one crystal, r²SCAN+rVV10's error was 5%. In 76 adsorptions of molecules on silicon and, less often, its oxide and nitride, mostly weak ones, the mean differences from our values corrected to CCSD(T) were 8% (0.05 eV) for r²SCAN+rVV10, 10% for rev-vdW-DF2, 12% for ωB97M-V, 15% for RPBE-D3 and 17% for HSE06-D3. In 70 random cases, two searches that were at least as thorough as this one differed by over 0.05 eV in five (by up to 1.2 eV, or about 50%), and in a sixth only one of them found a minimum with the molecule whole. So a lower structure is missed in a few per cent or more. In 25 cases, 1.3 to 2 times the area moved the energy by 0.02 eV on average (1%), and 0.19 at most. In 27 cases on nine crystalline faces, a slab half as thick again moved it by 0.01 eV on average (1%) and 0.08 at most, but on rutile TiO₂(110) the thickness moved it by up to 0.3 eV (12%). ", "notes": ["This is one patch of 1.5 nm² of one glass, whose sites differ from each other and from other patches'. It has strained small rings, and hollows about 5 Å deep.", "The energies here count from a higher, metastable form."], "doubts": ["Some of these results are doubtful; see the notes after them."], "adsorption_energy_eV": {"r²SCAN+rVV10": -1.2, "rev-vdW-DF2": -1.06, "RPBE-D3": -1.0, "HSE06-D3": -1.22, "ωB97M-V": -1.24}, "agreement": "The 5 functionals agree on the sign. They span 0.24 eV, or 20% of r²SCAN+rVV10's value.", "log10_of_the_desorption_rate_per_s": {"about": "Only an estimate, which takes the binding energy for the barrier. Its prefactor of 1e16 per second is assumed, and could be off by two or three powers of ten. Each 0.1 eV of error in the energy is about another, and r²SCAN+rVV10 mostly binds too strongly, so the true rate is probably higher, and may lie outside the range. A reaction may come first.", "150 °C": {"r²SCAN+rVV10": 2, "range_over_the_functionals": [1, 4]}, "300 °C": {"r²SCAN+rVV10": 5, "range_over_the_functionals": [5, 7]}}, "in_r²SCAN+rVV10": {"geometry": {"about": "A bond here is a distance within 0.4 Å of the sum of two covalent radii, or 0.3 Å with H.", "binding": "No atom of it is within bonding distance of the surface. It donates 1 hydrogen bond and accepts 2 hydrogen bonds.", "hydrogen_bonds_ang": [{"adsorbate O–H···O": 1.73}, {"surface O–H···O": 1.83}, {"surface O–H···O": 1.96}], "height_of_its_lowest_C_over_the_outermost_O_ang": -2.2, "its_most_changed_bonds_free_and_adsorbed_ang": {"S–O": [[1.607, 1.565], [1.424, 1.443], [1.432, 1.434]], "O–H": [[0.967, 0.998]]}, "largest_move_in_the_slab_but_for_H_ang": {"O": 1.89}, "shortest_distance_to_its_periodic_images_ang": 9.31}, "parts_of_the_energy_eV": {"straining_the_slab": 0.28, "straining_the_adsorbate": 0.16, "joining_the_two_in_those_shapes": -1.64}, "rVV10's_term_within_the_whole_eV": -0.39, "bader_charges_e": {"net_on_the_adsorbate's_atoms": -0.02, "at_its_closest_bonds_before_and_after": {"adsorbate H (which had bonds to 1 O)": [0.62, 0.66], "surface O (which had bonds to 1 H and 1 Si)": [-1.49, -1.48], "surface H (which had bonds to 1 O)": [0.65, 0.67], "adsorbate O (which had bonds to 1 S)": [-1.37, -1.39]}}, "dipole_of_the_free_adsorbate_debye": 3.8, "shift_of_the_vacuum_level_on_adsorption_eV": 0.32, "other_relaxed_structures": [{"binding": "No atom of it is within bonding distance of the surface. It accepts 2 hydrogen bonds.", "energy_from_the_same_zero_eV": -1.1}], "structure": {"about": "In Å, from the slab's nearest atom, with z along the outward normal.", "cell_ang": [[12.048, 0.0, 0.0], [-0.184, 12.041, 0.0], [0.0, 0.0, 32.0]], "adsorbate": ["C -2.62 1.44 -2.19", "S -3.06 1.82 -0.54", "O -2.25 2.94 -0.12", "O -4.48 1.93 -0.40", "O -2.66 0.53 0.26", "H -1.54 1.28 -2.23", "H -2.88 2.30 -2.81", "H -3.15 0.55 -2.51", "H -1.68 0.34 0.23"], "nearest_atoms_of_the_slab": ["O 0.00 0.00 0.00", "H -0.45 3.02 -0.42", "H -6.44 2.02 -0.20", "H 0.33 0.92 -0.02", "O 0.11 -0.12 -2.64", "O -2.87 4.10 -4.50", "O -5.33 1.67 -3.49", "O 0.44 2.62 -0.42", "O -5.03 -1.00 -3.89", "Si 0.36 -0.97 -1.25", "O -7.37 2.23 -0.34", "O -0.78 -2.11 -1.19", "O -5.07 4.29 -2.44", "O 0.99 2.99 -3.02", "Si -5.85 3.22 -3.40", "Si -5.71 0.39 -4.45", "Si 0.63 -0.51 -4.12", "Si -4.13 4.09 -5.53", "Si 1.60 2.69 -1.54", "Si -2.01 5.47 -4.16", "O -0.58 5.00 -3.57", "O -2.60 0.80 -6.09", "O -0.45 -0.34 -5.31", "Si -7.72 3.55 -1.22", "O -5.60 3.86 -4.87", "O -6.88 4.85 -0.70"]}}, "orbital_levels_from_the_vacuum_eV": {"about": "A thin slab's edges differ from a thick crystal's, and may be those of either face. An empty level within 1.2 eV of the vacuum is left out.", "r²SCAN+rVV10": {"clean_slab_over_the_whole_zone": {"highest_filled": -8.15, "lowest_empty": -1.94}, "free_adsorbate": {"highest_filled": -7.95}, "with_the_adsorbate_on_the_mesh": {"highest_filled": -8.43, "lowest_empty": -2.18, "shares_of_those_on_the_adsorbate": [0.91, 0.05]}}, "HSE06": {"clean_slab_over_the_whole_zone": {"highest_filled": -9.09, "lowest_empty": -1.75}, "free_adsorbate": {"highest_filled": -8.87}, "with_the_adsorbate_on_the_mesh": {"highest_filled": -9.33, "lowest_empty": -1.97, "shares_of_those_on_the_adsorbate": [0.91, 0.03]}}}, "notes_on_the_results": {"doubts": ["An atom of the slab more than 5 Å from the adsorbate moved by 0.5 Å, so the value may depend on the size of the cell."]}, "runs_below": "They are those on the slab with its adsorbate, and any that ran out of memory. The references' had like inputs, and are left out with their warnings. The first steps were stopped after six on purpose, which the DFT code can call a failure.", "run_times": ["relaxations with a learned potential, and not DFT (110 atoms): 52 s on one shared H100.", "search for poses with the learned potential PET-MAD-S 1.6.0 and D3 (110 atoms): 1,379 s on 16 vCPUs (AMD EPYC).", "r²SCAN+rVV10 first steps from several poses in the DFT code, 3 runs (110 atoms): 146 to 403 s each on 8 vCPUs (AMD EPYC).", "r²SCAN+rVV10 relaxation, 4 runs (110 atoms): 73 to 222 s each on 8 vCPUs (AMD EPYC).", "r²SCAN+rVV10 single point, 3 runs (110 atoms): 147 to 222 s each on 8 vCPUs (AMD EPYC).", "rev-vdW-DF2 and RPBE single points (110 atoms): 46 s on 8 vCPUs (AMD EPYC).", "HSE06 single point (110 atoms): 14 s on one H100.", "ωB97M-V single point (110 atoms): 18 s on one H100."]}